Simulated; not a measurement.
{"formula": "SrCoRhP2", "space_group": "I-4m2", "property": "orbital make-up of the electronic states", "method": {"name": "r²SCAN, with Löwdin's projections of the states", "program": "our DFT code", "known_error": "In our tests on 61 crystals, our DFT code and VASP agreed within 0.05 eV on a centre and 1 point on a share nine times in ten, but another choice of orbitals often changes a share by 10 to 60% of itself, and typically moves a centre by 0.1 eV, or by 0.3 for an early metal's d and 0.7 for a metal's p."}, "notes": ["Our DFT code projects the states on free atoms' orbitals, made orthogonal by Löwdin's method, and our own script averages over energy, so counts and shares are approximate.", "A shell's centre is the mean energy of the middle 80% of its filled states, over all its element's atoms, and its marks are the means around their 10% and 90% points. Its count includes its share of the bonds, so a formally empty shell has one too.", "Energies are from the Fermi level, and states are counted down to −12 eV, or −17 for P 3p. A shell may have gaps between its marks, so its centre is a mean and needn't be a level. Weight in a distant band can pull a mark far out, and the centre too.", "Densities of states are of both spins, and are converged to about 5%, except beside narrow peaks and in dips. Those at the Fermi level are averaged over about 0.1 eV, so beside a steep edge they take in its tail.", "The rest of the states lies in shells that aren't named, such as most elements' outer s, or in no orbital, as between the atoms. Most metals' empty p shells aren't projected on, so their neighbours' counts and shares take in part of that weight.", "The empty d shell of Sr is projected on for the shares, and not for the counts.", "The d shell of Sr is wide enough to take in part of the neighbours' states, so its weight at the Fermi level can be too high.", "The remaining notes are on the crystal's structure and ground state.", "r²SCAN puts the magnetic metals Cr, Fe and Co too low in energy beside many of their compounds, so one that has been made can seem unstable, most of all where that element is among its competing phases.", "r²SCAN can give a metal moments that are too large, or that the real one lacks, and can choose the wrong order."], "structure": {"cell": {"a": 3.913, "c": 11.583}, "sites": [["Sr", "2a", 0, 0, 0], ["Co", "2c", 0, 0.5, 0.25], ["Rh", "2d", 0, 0.5, 0.75], ["P", "4e", 0, 0, 0.3519]], "relaxed_in": "r²SCAN", "starting_structure": "a calculated one from the Alexandria database"}, "values": {"filled_shells": {"Co 3d": {"electrons_per_atom": 7.9, "centre_eV": -2.41, "lower_mark_eV": -4.7, "upper_mark_eV": -0.9}, "Rh 4d": {"electrons_per_atom": 8.4, "centre_eV": -3.85, "lower_mark_eV": -6.3, "upper_mark_eV": -1.4}, "P 3p": {"electrons_per_atom": 3.9, "centre_eV": -4.38, "lower_mark_eV": -6.2, "upper_mark_eV": -1.2}}, "states_at_the_fermi_level_per_eV_per_atom": 0.41, "mean_states_per_eV_per_atom_in_ranges_from_the_fermi_level": {"−1.5 to 0 eV": 0.56, "−0.3 to 0 eV": 0.45, "0 to 0.3 eV": 0.43, "0 to 1.5 eV": 0.59}, "shares_at_the_fermi_level_percent": {"P 3p": 28, "Co 3d": 26, "Rh 4d": 18, "Sr 4d": 17, "the rest": 11}, "states_at_the_fermi_level_per_eV_per_atom_of_its_element": {"Sr 4d": 0.34, "Co 3d": 0.53, "Rh 4d": 0.37, "P 3p": 0.29}}, "ground_state": {"method": "r²SCAN", "program": "our DFT code", "energy_above_hull_meV_per_atom": 42, "magnetic_order": "antiferromagnetic"}, "notes_on_the_results": {"notes": ["Within 1.5 eV of the Fermi level the density of states, per eV and atom and averaged over about 0.1 eV, is highest (1.26) at the lower end of that range. Within 1.5 eV of the Fermi level it is lowest (0.35) at −0.90 eV."]}, "run_times": {"this_property": ["Our DFT code, r²SCAN single point with density of states, 2 runs (10 atoms, 7×7×7 k-mesh, 2,028-point k-mesh for the density of states, spin-polarised): 1.9 to 2.2 min each on 16 vCPUs (AMD EPYC).", "Of these, the runs added for the analysis of the shells (methods run: r²SCAN) used 35 vCPU-minutes.", "Of these, the runs added for the analysis of the Fermi level (methods run: r²SCAN) used 30 vCPU-minutes.", "A calculation may also rest on runs that weren't added for it."]}}